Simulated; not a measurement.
{"formula": "VNi7", "space_group": "P-6m2", "property": "relaxed structure and formation energy", "method": {"name": "r²SCAN", "program": "dft", "known_error": "On magnetic metals in our tests, it missed measured formation enthalpies by 0.08 eV per atom and volumes by 2% on average. Its competing phases and elements may have used any of our builds. Put on one zero, their energies agreed within 0.13 meV per atom in nine of ten, but about one magnetic run in fifty ended in another state."}, "notes": ["A learned potential took the relaxation's first steps, and DFT finished it. No distortion of lower symmetry was looked for, except any that an order of spins or orbitals brings, so the crystal may be unstable against one.", "The hull is built from a list of measured and predicted phases of these elements, in the same method. Most of those were relaxed by a learned potential and then loosely by DFT, which in a few left the potential's cell as it was.", "In our tests the cohesive energies of 22 transition metals missed by 0.4 eV per atom on average, and a compound carries its elements' errors in proportion.", "The states at the Fermi level are averaged over about 0.1 eV.", "A label such as Ni1 counts that element's sites, in the structure's order.", "The formation energy is relative to bcc V and ferromagnetic fcc Ni.", "Our list of phases has no other structure of this formula, so none was compared.", "r²SCAN can give a metal moments that are too large, or that the real one lacks, and can choose the wrong order."], "caution": "Some of these results are doubtful; see the notes after them.", "values": {"formation_energy_eV_per_atom": -0.043, "energy_above_hull_meV_per_atom": 69, "cohesive_energy_eV_per_atom": 4.7, "band_gap_eV": 0.0, "states_at_fermi_level_per_eV_per_atom": 1.31, "unenhanced_sommerfeld_coefficient_mJ_per_K2_per_mol_of_atoms": 3.09, "density_g_per_cm3": 8.99, "volume_Å3_per_atom": 10.66, "magnetic_order": "ferrimagnetic", "kind_of_order_is_decided_in_this_method": false, "net_moment_μB_per_formula_unit": 1.45, "dimensions_of_bonding": 3, "is_polar": false, "nearest_neighbours_Å": {"Ni–Ni": 2.46, "V–Ni": 2.47}, "neighbours": {"V": "12 Ni (6 at 2.47 and 6 at 2.48 Å) [anticuboctahedron]", "Ni1": "12 Ni (6 at 2.46 and 6 at 2.48 Å) [anticuboctahedron]", "Ni2": "10 Ni (8 at 2.46 and 2 at 2.49 Å) and 2 V at 2.48 Å [anticuboctahedron]", "Ni3": "10 Ni (6 at 2.46, 2 at 2.48 and 2 at 2.50 Å) and 2 V at 2.47 Å [anticuboctahedron]"}, "lowest_mixture_of_other_formulas": [{"formula": "VNi3", "space_group": "I4/mmm", "share_of_atoms": 0.5, "formation_energy_eV_per_atom": -0.223, "structure_is_from": "the Materials Project"}, {"formula": "Ni", "share_of_atoms": 0.5}], "energy_above_that_mixture_meV_per_atom": 69}, "structure": {"cell": {"a": 4.955, "c": 4.013}, "sites": [["V", "1a", 0, 0, 0], ["Ni", "1d", "1/3", "2/3", 0.5], ["Ni", "3j", 0.499, 0.501, 0], ["Ni", "3k", 0.832, 0.168, 0.5]], "relaxed_in": "r²SCAN", "before_relaxation": {"source": "a calculated one from the Alexandria database", "space_group": "P-6m2", "cell": {"a": 5.016, "c": 4.052}, "sites": [["V", "1a", 0, 0, 0], ["Ni", "1d", "1/3", "2/3", 0.5], ["Ni", "3j", 0.4989, 0.5011, 0], ["Ni", "3k", 0.8323, 0.1677, 0.5]]}}, "notes_on_the_results": {"notes": ["The relaxed crystal is itself among the listed phases, one from Alexandria.", "The magnetic order is undecided, since the lowest states are too close to rank with confidence."]}, "run_times": {"relaxation_and_ground_state": ["The learned potential PET-OMat, first guess at the structure, which DFT may not use (8 atoms): 14 s on 4 vCPUs (AMD EPYC).", "r²SCAN single point (8 atoms, 150 k-points, spin-polarised): 3.1 min on 4 vCPUs (Intel Xeon).", "r²SCAN relaxation, 2 runs (spin-polarised, 5 steps): 10 s (8 atoms, 576 k-points) and 48 s (16 atoms, 600 k-points) on 16 vCPUs (AMD EPYC).", "r²SCAN single point, 14 runs: from 11 s (8 atoms, 441 k-points, light settings) to 67 s (16 atoms, 245 k-points, spin-polarised, light settings) on 4 vCPUs (Intel Xeon), summing to 9.2 min.", "r²SCAN single point, 2 runs (16 atoms, spin-polarised): 10 s (216 k-points, light settings) and 26 s (600 k-points) on 16 vCPUs (AMD EPYC).", "r²SCAN single point with band energies (8 atoms, 1,200 k-points, bands at 209 k-points, spin-polarised): 15 s on 16 vCPUs (AMD EPYC).", "Together these used 79 vCPU-minutes."]}}